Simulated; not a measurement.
{"formula": "W2C", "space_group": "P-31m", "property": "orbital make-up of the electronic states", "method": {"name": "r²SCAN, with Löwdin's projections of the states", "program": "our DFT code", "known_error": "In our tests on 61 crystals, our DFT code and VASP agreed within 0.05 eV on a centre and 1 point on a share nine times in ten, but another choice of orbitals often changes a share by 10 to 60% of itself, and typically moves a centre by 0.1 eV, or by 0.3 for an early metal's d and 0.7 for a metal's p."}, "notes": ["Our DFT code projects the states on free atoms' orbitals, made orthogonal by Löwdin's method, and our own script averages over energy, so counts and shares are approximate.", "A shell's centre is the mean energy of the middle 80% of its filled states, over all its element's atoms, and its marks are the means around their 10% and 90% points. Its count includes its share of the bonds, so a formally empty shell has one too.", "Energies are from the Fermi level, and states are counted down to −17 eV. A shell may have gaps between its marks, so its centre is a mean and needn't be a level. Weight in a distant band can pull a mark far out, and the centre too.", "Densities of states are of both spins, and are converged to about 5%, except beside narrow peaks and in dips. Those at the Fermi level are averaged over about 0.1 eV, so beside a steep edge they take in its tail.", "The rest of the states lies in shells that aren't named, such as most elements' outer s, or in no orbital, as between the atoms. Most metals' empty p shells aren't projected on, so their neighbours' counts and shares take in part of that weight.", "These states are calculated without spin–orbit coupling, which would split W 5d."], "caution": "The crystal's structure or ground state is in some doubt; see the notes after the results.", "values": {"filled_shells": {"W 5d": {"electrons_per_atom": 4.9, "centre_eV": -3.95, "lower_mark_eV": -8.6, "upper_mark_eV": -0.9}, "C 2p": {"electrons_per_atom": 3.3, "centre_eV": -6.25, "lower_mark_eV": -8.3, "upper_mark_eV": -3.4}}, "states_at_the_fermi_level_per_eV_per_atom": 0.54, "mean_states_per_eV_per_atom_in_ranges_from_the_fermi_level": {"−1.5 to 0 eV": 0.38, "−0.3 to 0 eV": 0.47, "0 to 0.3 eV": 0.63, "0 to 1.5 eV": 0.56}, "shares_at_the_fermi_level_percent": {"W 5d": 87, "C 2p": 8, "the rest": 4}, "states_at_the_fermi_level_per_eV_per_atom_of_its_element": {"W 5d": 0.71, "C 2p": 0.13}}, "structure": {"cell": {"a": 5.223, "c": 4.749}, "sites": [["W", "6k", 0.3321, 0, 0.2474], ["C", "1a", 0, 0, 0], ["C", "2d", "1/3", "2/3", 0.5]], "relaxed_in": "r²SCAN", "starting_structure": "a calculated one from the Open Quantum Materials Database"}, "ground_state": {"method": "r²SCAN", "program": "our DFT code", "energy_above_hull_meV_per_atom": 127, "magnetic_order": "none"}, "notes_on_the_results": {"notes": ["Within 1.5 eV of the Fermi level the density of states, per eV and atom and averaged over about 0.1 eV, is highest (0.70) at +0.35 eV. Within 1.5 eV of the Fermi level it is lowest (0.30) at −1.35 eV.", "The remaining notes are on the crystal's structure and ground state.", "Another structure of this formula, one from the Materials Project in space group Pbcn, lies 16 meV per atom below the crystal."]}, "run_times": {"this_property": ["Our DFT code, r²SCAN single point with density of states (9 atoms, 8×8×8 k-mesh, 3,150-point k-mesh for the density of states): 20 s on 16 vCPUs (Intel Xeon)."]}}